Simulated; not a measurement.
{"formula": "YMn8Fe4", "space_group": "Cm", "property": "surface energy and work function", "of": {"face": "(1 0 0)", "terminations": ["YMn4, with Mn at 1.32 Å beneath it as cut", "Mn, with Mn at 0.75 Å and 4 Fe at 1.05 Å beneath it as cut"]}, "method": {"name": "r²SCAN on a slab", "program": "dft", "known_error": "In our r²SCAN tests on four faces of Fe and Ni, work functions were 0.25 to 1.0 eV too low, and Fe's mean surface energy matched measurement; other magnets' are untested."}, "notes": ["The slab was started in the crystal's magnetic order, and no other was tried at the face.", "The surface stress is rough: in our test on one face of a metal, it went from 0.8 to 1.9 N/m with the mesh and the thickness.", "The moments are sizes, for each element's outermost atoms, however deep those lie. Each is within a sphere whose radius is about 0.4 of its atom's shortest bond, so a change in that bond at the face changes the value by that alone.", "The cut breaks 26.1 Mn–Mn (2.50 to 2.99 Å), 18.9 Mn–Fe (2.52 to 2.72 Å), 9.5 Y–Fe (3.28 to 3.49 Å) and 7.1 Y–Mn (3.12 to 3.13 Å) bonds per nm², for the two new faces together.", "The slab's two sides differ, so its energy and stress are their means, and any pair of numbers is in the order of the terminations.", "The slab is bare and stoichiometric. A learned potential (PET-OMat) chose its cut and starting positions, from which r²SCAN relaxed it, with its middle held. A reconstruction may have been missed, and no other thickness was tried.", "The remaining notes are on the crystal's structure and ground state.", "r²SCAN puts the magnetic metals Cr, Fe and Co too low in energy beside many of their compounds, so one that has been made can seem unstable, most of all where that element is among its competing phases.", "r²SCAN can give a metal moments that are too large, or that the real one lacks, and can choose the wrong order.", "r²SCAN's large moments on Mn made several metals' volumes over 5% too large in our tests."], "values": {"mean_surface_energy_J_per_m2": 1.98, "work_function_eV": [3.98, 4.14], "mean_tensile_surface_stress_averaged_over_directions_N_per_m": -0.1, "outer_atoms_move_out_from_slab_middle_A": [{"Mn": {"least": -0.26, "greatest": 0.07}, "Y": -0.09}, {"Mn": -0.01}], "moment_within_spheres_of_topmost_atoms_μB": [{"Mn": 3.88, "Fe": {"least": 1.87, "greatest": 2.26}}, {"Mn": 3.99, "Fe": {"least": 2.24, "greatest": 2.57}}], "their_moment_within_spheres_in_the_crystal_μB": [{"Mn": 3.48, "Fe": {"least": 1.96, "greatest": 2.35}}, {"Mn": 3.46, "Fe": {"least": 1.96, "greatest": 2.35}}]}, "structure": {"cell": {"a": 12.396, "b": 4.834, "c": 8.734, "beta": 134.78}, "sites": [["Y", "2a", 0, 0, 0], ["Mn", "2a", 0.0006, 0, 0.6451], ["Mn", "2a", 0.0126, 0, 0.3712], ["Mn", "2a", 0.2847, 0, 0.7947], ["Mn", "2a", 0.3554, 0, 0.3706], ["Mn", "2a", 0.507, 0, 0.8043], ["Mn", "2a", 0.5086, 0, 0.2376], ["Mn", "2a", 0.6392, 0, 0.654], ["Mn", "2a", 0.7244, 0, 0.2389], ["Fe", "4b", 0.2546, 0.2443, 0.0152], ["Fe", "4b", 0.2612, 0.2508, 0.5286]], "relaxed_in": "r²SCAN", "starting_structure": "a calculated one from the Materials Project", "slab": {"atoms": 39, "thickness_A": 13.2, "surface_cell": {"a": 4.83, "b": 8.73, "gamma": 90.0}}}, "ground_state": {"method": "r²SCAN", "program": "dft", "energy_above_hull_meV_per_atom": 66, "magnetic_order": "ferrimagnetic"}, "notes_on_the_results": {"notes": ["Another cut of this face gives 1.9 J/m², as the mean of its two sides.", "The remaining notes are on the crystal's structure and ground state.", "The crystal's relaxation began in space group I4/mmm with 13 atoms in the primitive cell, and didn't keep that symmetry."]}, "run_times": {"this_property": ["The learned potential PET-OMat, first guess at the structure, which DFT may not use (13 atoms): 9 s on 4 vCPUs (AMD EPYC).", "The learned potential PET-OMat, screening and relaxations of candidate slabs, 4 runs (at most 96 atoms): from 57 s (1 face) to 4.5 min (13 faces) on 16 vCPUs, summing to 8.3 min.", "r²SCAN relaxation in a fixed cell, 6 runs (spin-polarised, cell with vacuum): from 2.1 min (26 atoms, 64 k-points, 6 steps) to 4.9 min (39 atoms, 40 k-points, 7 steps) on 16 vCPUs (AMD EPYC), summing to 21 min.", "r²SCAN single point, 9 runs (spin-polarised): from 2.4 min (26 atoms, 144 k-points, cell with vacuum) to 4.6 min (13 atoms, 1,584 k-points) on 16 vCPUs (AMD EPYC), summing to 30 min.", "Together these used 16 vCPU-hours.", "These runs were for 6 cuts of its faces together."]}}